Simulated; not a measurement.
{"formula": "V5MoFe2", "space_group": "I4/mmm", "property": "relaxed structure and formation energy", "method": {"name": "r²SCAN", "program": "dft", "known_error": "On magnetic metals in our tests, it missed measured formation enthalpies by 0.08 eV per atom and volumes by 2% on average. Its competing phases and elements may have used any of our builds. Put on one zero, their energies agreed within 0.13 meV per atom in nine of ten, but about one magnetic run in fifty ended in another state."}, "notes": ["A learned potential took the relaxation's first steps, and DFT finished it. No distortion of lower symmetry was looked for, except any that an order of spins or orbitals brings, so the crystal may be unstable against one.", "The hull is built from a list of measured and predicted phases of these elements, in the same method. Most of those were relaxed by a learned potential and then loosely by DFT, which in a few left the potential's cell as it was.", "In our tests the cohesive energies of 22 transition metals missed by 0.4 eV per atom on average, and a compound carries its elements' errors in proportion.", "The states at the Fermi level are averaged over about 0.1 eV.", "A label such as V1 counts that element's sites, in the structure's order.", "The formation energy is relative to bcc V, bcc Mo and ferromagnetic bcc Fe.", "Our list of phases has no other structure of this formula, so none was compared.", "r²SCAN puts the magnetic metals Cr, Fe and Co too low in energy beside many of their compounds, so one that has been made can seem unstable, most of all where that element is among its competing phases. In our tests, the formation energies of CoSb, Co₂P, Zr₂Co, HfCo₂, FeGe, FeSi and Cr₃Si lay about 0.1 to 0.2 eV per atom above measured ones, but those of Pt's alloys with Cr or Fe (CrPt₃, FePt, FePt₃ and Fe₃Pt) lay about as far below.", "r²SCAN can give a metal moments that are too large, or that the real one lacks, and can choose the wrong order."], "values": {"formation_energy_eV_per_atom": -0.08, "energy_above_hull_meV_per_atom": 24, "cohesive_energy_eV_per_atom": 4.87, "band_gap_eV": 0.0, "states_at_fermi_level_per_eV_per_atom": 0.56, "unenhanced_sommerfeld_coefficient_mJ_per_K2_per_mol_of_atoms": 1.33, "density_g_per_cm3": 7.31, "volume_Å3_per_atom": 13.13, "magnetic_order": "ferrimagnetic", "kind_of_order_is_decided_in_this_method": true, "net_moment_μB_per_formula_unit": 1.03, "dimensions_of_bonding": 3, "is_polar": false, "nearest_neighbours_Å": {"V–Fe": 2.57, "V–Mo": 2.57, "V–V": 2.57}, "neighbours": {"V1": "8 V at 2.57 Å, 4 Fe at 2.96 Å and 2 Mo at 3.00 Å", "V2": "8 V (2 at 2.57, 4 at 2.96 and 2 at 3.00 Å), 2 Mo at 2.57 Å and 4 Fe at 2.57 Å", "Mo": "10 V (8 at 2.57 and 2 at 3.00 Å) and 4 Fe at 2.96 Å", "Fe": "10 V (8 at 2.57 and 2 at 2.96 Å), 2 Mo at 2.96 Å and 2 Fe at 3.00 Å"}, "lowest_mixture_of_other_formulas": [{"formula": "V3Fe", "space_group": "P4/mmm", "share_of_atoms": 0.5, "formation_energy_eV_per_atom": -0.085, "structure_is_by_analogy": true}, {"formula": "V3Mo2", "space_group": "R-3m", "share_of_atoms": 0.312, "formation_energy_eV_per_atom": -0.121, "structure_is_by_analogy": true}, {"formula": "VFe2", "space_group": "I4/mmm", "share_of_atoms": 0.188, "formation_energy_eV_per_atom": -0.127, "structure_is_by_analogy": true}], "energy_above_that_mixture_meV_per_atom": 24}, "structure": {"cell": {"a": 5.921, "c": 5.99}, "sites": [["V", "2a", 0, 0, 0], ["V", "8f", 0.25, 0.25, 0.25], ["Mo", "2b", 0, 0, 0.5], ["Fe", "4c", 0, 0.5, 0]], "relaxed_in": "r²SCAN", "before_relaxation": {"source": "a calculated one from the Alexandria database", "space_group": "I4/mmm", "cell": {"a": 5.896, "c": 5.892}, "sites": [["V", "2a", 0, 0, 0], ["V", "8f", 0.25, 0.25, 0.25], ["Mo", "2b", 0, 0, 0.5], ["Fe", "4c", 0, 0.5, 0]]}}, "run_times": {"relaxation_and_ground_state": ["The learned potential PET-OMat, first guess at the structure, which DFT may not use (8 atoms): 17 s on 4 vCPUs (AMD EPYC).", "r²SCAN single point, 2 runs (8 atoms, spin-polarised): 14 s (5×5×5 k-mesh) and 89 s (256 k-points, light settings) on 4 vCPUs (AMD EPYC).", "r²SCAN relaxation, 2 runs (8 atoms, spin-polarised): 15 s (8×8×8 k-mesh, 7 steps) and 24 s (7×7×7 k-mesh, 8 steps) on 16 vCPUs (AMD EPYC).", "r²SCAN relaxation (8 atoms, 7×7×7 k-mesh, 5 steps): 13 s on 4 vCPUs (AMD EPYC).", "r²SCAN single point, 32 runs: from 5 s (8 atoms, 7×7×7 k-mesh, light settings) to 29 s (8 atoms, 7×7×7 k-mesh, spin-polarised, light settings) on 4 vCPUs (AMD EPYC), summing to 8.7 min.", "r²SCAN single point, 2 runs (8 atoms, 7×7×7 k-mesh, spin-polarised, light settings): 10 to 18 s each on 16 vCPUs (AMD EPYC).", "r²SCAN relaxation (8 atoms, 7×7×7 k-mesh, spin-polarised, 7 steps): 3.3 min on 16 vCPUs (AMD EPYC).", "r²SCAN single point with band energies (8 atoms, 864 k-points, bands at 197 k-points, spin-polarised): 19 s on 16 vCPUs (AMD EPYC).", "Together these used 2.0 vCPU-hours."]}}